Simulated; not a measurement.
{"formula": "La2Pt3AgZn4", "space_group": "P-4m2", "property": "optical response and colour of a metal", "method": {"name": "r²SCAN", "program": "dft", "known_error": "In our tests on 21 metals, its reflectance near 633 nm missed the measured one by 4 percentage points in the median, but by 19 to 28 in copper, TiN and AuAl₂, and in an earlier test by 38 in VN."}, "notes": ["The spectrum is that of independent particles, without local fields or spin–orbit coupling. The free electrons' damping isn't calculated, but taken as 0.1 eV. The transitions between bands are smeared by 0.1 eV, and their lifetimes, which would smooth peaks and dips, are left out.", "A reflectance is a flat surface's at normal incidence, and the colour is that of its mirror reflection in daylight. They and ε are means over polarisations. The film is free-standing and has that mean ε, and the sunlight is AM1.5G. The sphere is far smaller than the wavelength, and a value for a range is a mean over photon energy. The dip is the lowest clear local minimum from 390 to 750 nm, and its place is only rough.", "r²SCAN misplaces the f levels of La, so the transitions from or to them are unreliable.", "The lowest plasmon is taken as the first energy at which ε₁ rises through zero with an ε₂ under 2, or under 5 if that zero is sharp. The strongest peak of energy loss can lie far higher. Over 8 eV ε₁ often grazes zero, so the plasmon can be many eV wide, and another zero could have counted. Its energy hasn't been tested against measurement."], "values": {"unscreened_plasma_energy_of_free_electrons_eV": 4.26, "least_unscreened_plasma_energy_over_polarisations_eV": 3.38, "polarisation_of_plasmon_and_onset": "across c", "lowest_plasmon_eV": 11.48, "interband_onset_eV": null, "reflectance_percent": {"450 nm": 46, "550 nm": 52, "633 nm": 61, "650 nm": 63}, "permittivity_at_633_nm": {"ε1": -7.4, "ε2": 12}, "dip_in_reflectance": {"wavelength_nm": 400, "reflectance_percent": 45}, "interband_ε2": {"0.5 eV": 87, "0.75 eV": 63, "1 eV": 37, "1.25 eV": 24, "1.5 eV": 21, "2 eV": 12, "3 eV": 10, "5 eV": 5.3}, "plasmonic_quality_−ε1/ε2_at_633_nm": 0.6, "colour_CIELAB": {"L*": 78, "a*": 4, "b*": 8, "C*": 9}, "sunlight_absorbed_by_an_opaque_piece_percent": 36, "daylight_through_a_10_nm_film_percent": 36, "width_of_hyperbolic_range_eV": 0.0, "absorption_of_a_small_sphere_in_water_um2_per_um3": {"400 to 700 nm": 22, "700 to 1350 nm": 5.0}, "mean_interband_ε2_from_800_to_2500_nm": 43}, "structure": {"cell": {"a": 4.218, "c": 10.999}, "sites": [["La", "2g", 0, 0.5, 0.2562], ["Pt", "1a", 0, 0, 0], ["Pt", "2g", 0, 0.5, 0.6368], ["Ag", "1b", 0.5, 0.5, 0], ["Zn", "1c", 0.5, 0.5, 0.5], ["Zn", "1d", 0, 0, 0.5], ["Zn", "2g", 0, 0.5, 0.8673]], "relaxed_in": "r²SCAN", "starting_structure": "a calculated one from the Alexandria database"}, "ground_state": {"method": "r²SCAN", "program": "dft", "energy_above_hull_meV_per_atom": 48, "magnetic_order": "none"}, "notes_on_the_results": {"notes": ["The free electrons' plasma energy is 4.26 eV (4.6 across c and 3.4 along c). The plasmon is given for light polarised across c, where the crystal conducts best. That polarisation's ε₁ first rises through zero at 7.08 eV, but with an ε₂ of 3.2 that is too damped to count as a plasmon. With such a loss a zero counts only if its width is under a fifth of its energy, and this one's width is 4.08 eV. The lowest zero that is sharp, or has little loss, is the plasmon at 11.48 eV.", "For light polarised across c, the ε₂ of the transitions between bands is already over 1 at 0.3 eV, the lowest energy that is looked at, so no onset is given. A clear window, in which it stays under 1 just above the plasmon, is looked for only where the plasmon lies under 5 eV.", "At 633 nm, depending on the polarisation, it reflects 58% across c and 68% along c, a contrast of 9 points by the unrounded values.", "The absorption of a small sphere of it in water has no strong, clear peak between 0.5 and 5 eV, but rises to 90 μm² per μm³ by 5 eV. The sphere's plasmon needs ε₁ near −3.5 and a small ε₂.", "From 2.71 eV to 3.48 eV, ε₁ is negative for one polarisation and positive for another, and that is the widest of several such stretches. But to count as hyperbolic it has to be larger in size than ε₂ in both, and no such range is 0.05 eV wide. Within that stretch it comes nearest at 2.96 eV, where ε is −3.5 + 11i across c and 3.0 + 8.1i along c."]}, "run_times": {"this_property": ["r²SCAN single point with independent-particle optics (10 atoms, 300 k-points, 75-point k-mesh for the optics, 172 bands, k·p interpolation between the k-points): 1.8 min on 4 vCPUs (AMD EPYC)."]}}